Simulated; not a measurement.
{"formula": "Li3VSe2S2", "space_group": "Cmm2", "property": "spin–orbit splittings at the band edges", "method": {"name": "r²SCAN with spin–orbit coupling", "program": "dft", "known_error": "In our tests on 11 semiconductors with no atom heavier than tellurium, r²SCAN's split-off energies were typically 5% under the measured ones (in Carrier and Wei, arXiv:cond-mat/0403409), while its gaps are usually too narrow, and its spin splittings have had only one test against measurement (Sakano et al., arXiv:1205.3005)."}, "notes": ["The bands, and so the gap, were made self-consistent with spin–orbit coupling, with no atom moved.", "Coordinates of k are in the reciprocal axes of the conventional cell.", "The remaining notes are on the crystal's structure and ground state.", "The gap in r²SCAN+rVV10 is typically 20 to 30% too narrow, by our tests."], "values": {"r²SCAN_gap_without_the_coupling_eV": 1.87, "r²SCAN_gap_with_the_coupling_eV": 1.83, "valence_top_at": "near k = (0, 0.96, 0.5)", "conduction_bottom_at": "Γ", "valence_spin_splitting_meV": 6, "valence_spin_splitting_coefficient_α_eV_Å": 0.11, "conduction_spin_splitting_meV": 0, "conduction_spin_splitting_coefficient_α_eV_Å": "under 0.05"}, "structure": {"cell": {"a": 8.171, "b": 8.722, "c": 5.976}, "sites": [["Li", "2a", 0, 0, 0], ["Li", "4c", 0.25, 0.25, 0.4859], ["V", "2a", 0, 0, 0.4919], ["Se", "4d", 0.229, 0, 0.7103], ["S", "4e", 0, 0.2003, 0.2827]], "relaxed_in": "r²SCAN+rVV10", "starting_structure": "a calculated one from the Open Quantum Materials Database"}, "ground_state": {"method": "r²SCAN+rVV10", "program": "dft", "energy_above_hull_meV_per_atom": 75, "magnetic_order": "none"}, "notes_on_the_results": {"notes": ["Without the coupling, the valence edge at the zone-boundary point k = (0, 1, 0.5) has three levels within 280 meV. With it, the second pair of levels there lies 176 meV lower than the first, and the third 324 meV lower. The closest fit to one threefold level has a split-off energy of 119 meV. That doesn't count as a value, since the fit misses one of the levels by 27 meV.", "Without the coupling, the conduction edge isn't a threefold level that lies clear of the other bands, so it gets no split-off energy.", "Spins at the valence edge: the band's two branches lie 6.2 meV apart. The edge lies 0.030 Å⁻¹ from the zone-boundary point k = (0, 1, 0.5), where time reversal makes them meet, and 1.5 meV higher than the band there. Near that point they part by 2αk, with a linear coefficient α of 0.11 eV Å across [0 0 1] and next to nothing along it. The spins circle round the point at right angles to k, in Rashba's pattern. Their component along any one axis makes up at most 73% of their squared length, with each direction of k weighted by its splitting squared. But the spin–orbit field that splits the branches keeps less to one axis than the spins do, since they follow it more fully along some axes than along others. The field's share, which is the largest α² over the sum of α² along α's three principal axes, is 55%, and counts as the overall share. Rashba's pattern makes up 94% of the spins' squared length, with the same weights.", "Spins at the conduction edge: the band's two branches lie within 1 meV of each other. Near Γ they have no splitting that is linear in k, or one with a coefficient under 0.05 eV Å. The fit gives about 0.008, which is too small to be resolved here."]}, "run_times": {"this_property": ["r²SCAN single point, 2 runs (8 atoms): 8 s (48 k-points) and 15 s (200 k-points) on 4 vCPUs (AMD EPYC).", "r²SCAN single point with band energies, 2 runs (8 atoms, 48 k-points): 6 s (bands at 21 k-points) and 14 s (bands at 77 k-points) on 4 vCPUs (AMD EPYC).", "r²SCAN+SOC single point with band energies (8 atoms, 48 k-points, with a search for the band edges over many further k-points): 42 s on 16 vCPUs (Intel Xeon).", "Together these used 14 vCPU-minutes."]}}